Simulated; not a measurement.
{"formula": "HfCoIrGa", "space_group": "F-43m", "property": "orbital make-up of the electronic states", "method": {"name": "r²SCAN, with Löwdin's projections of the states", "program": "our DFT code", "known_error": "In our tests on 61 crystals, our DFT code and VASP agreed within 0.05 eV on a centre and 1 point on a share nine times in ten, but another choice of orbitals often changes a share by 10 to 60% of itself, and typically moves a centre by 0.1 eV, or by 0.3 for an early metal's d and 0.7 for a metal's p."}, "notes": ["Our DFT code projects the states on free atoms' orbitals, made orthogonal by Löwdin's method, and our own script averages over energy, so counts and shares are approximate.", "A shell's centre is the mean energy of the middle 80% of its filled states, over all its element's atoms, and its marks are the means around their 10% and 90% points. Its count includes its share of the bonds, so a formally empty shell has one too.", "Energies are from the Fermi level, and states are counted down to −12 eV, or −17 for Hf 5d, Ga 4s and Ga 4p. A shell may have gaps between its marks, so its centre is a mean and needn't be a level. Weight in a distant band can pull a mark far out, and the centre too.", "Densities of states are of both spins, and are converged to about 5%, except beside narrow peaks and in dips. Those at the Fermi level are averaged over about 0.1 eV, so beside a steep edge they take in its tail.", "The rest of the states lies in shells that aren't named, such as most elements' outer s, or in no orbital, as between the atoms. Most metals' empty p shells aren't projected on, so their neighbours' counts and shares take in part of that weight.", "These states are calculated without spin–orbit coupling, which would split Hf 5d and Ir 5d.", "The remaining notes are on the crystal's structure and ground state.", "r²SCAN can give a metal moments that are too large, or that the real one lacks, and can choose the wrong order."], "structure": {"cell": {"a": 6.192}, "sites": [["Hf", "4a", 0, 0, 0], ["Co", "4c", 0.25, 0.25, 0.25], ["Ir", "4d", 0.75, 0.75, 0.75], ["Ga", "4b", 0.5, 0.5, 0.5]], "relaxed_in": "r²SCAN", "starting_structure": "a calculated one from the Alexandria database"}, "values": {"filled_shells": {"Hf 5d": {"electrons_per_atom": 3.1, "centre_eV": -3.24, "lower_mark_eV": -6.5, "upper_mark_eV": -1.0}, "Co 3d": {"electrons_per_atom": 7.8, "centre_eV": -2.2, "lower_mark_eV": -4.0, "upper_mark_eV": -1.0}, "Ir 5d": {"electrons_per_atom": 8.0, "centre_eV": -3.33, "lower_mark_eV": -5.2, "upper_mark_eV": -1.6}, "Ga 4s": {"electrons_per_atom": 1.1, "centre_eV": -7.72, "lower_mark_eV": -9.4, "upper_mark_eV": -2.8}, "Ga 4p": {"electrons_per_atom": 2.5, "centre_eV": -3.89, "lower_mark_eV": -6.4, "upper_mark_eV": -1.0}}, "states_at_the_fermi_level_per_eV_per_atom": 0.28, "mean_states_per_eV_per_atom_in_ranges_from_the_fermi_level": {"−1.5 to 0 eV": 0.7, "−0.3 to 0 eV": 0.25, "0 to 0.3 eV": 0.28, "0 to 1.5 eV": 0.38}, "shares_at_the_fermi_level_percent": {"Hf 5d": 26, "Co 3d": 23, "Ir 5d": 22, "Ga 4p": 18, "Ga 4s": 2, "the rest": 10}, "states_at_the_fermi_level_per_eV_per_atom_of_its_element": {"Hf 5d": 0.29, "Co 3d": 0.25, "Ir 5d": 0.24, "Ga 4s": 0.021, "Ga 4p": 0.2}}, "ground_state": {"method": "r²SCAN", "program": "our DFT code", "energy_above_hull_meV_per_atom": 0, "magnetic_order": "antiferromagnetic"}, "notes_on_the_results": {"notes": ["Within 1.5 eV of the Fermi level the density of states, per eV and atom and averaged over about 0.1 eV, is highest (1.66) at the lower end of that range. Within 1.5 eV of the Fermi level it is lowest (0.064) at +1.05 eV."]}, "run_times": {"this_property": ["Our DFT code, r²SCAN single point with density of states (8 atoms, 384 k-points, 2,475-point k-mesh for the density of states, spin-polarised): 33 s on 16 vCPUs (AMD EPYC)."]}}